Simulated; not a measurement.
{"formula": "CeCrN2H", "space_group": "P4/mmm", "property": "band gap", "method": {"name": "HSE06, without phonons or spin–orbit coupling", "program": "dft", "known_error": "In our tests on 44 magnetic insulators of 3d metals, HSE06 missed the measured gap, mostly an edge of absorption, by 0.7 eV on average, and was usually too wide."}, "notes": ["Whether the gap is direct is judged in the zone of the magnetic cell, which is twice as large as the crystal's primitive cell and folds its bands.", "HSE06 can open a false gap in a magnetic chalcogenide, pnictide or intermetallic compound of V, Cr, Fe, Co or Ni that is really a metal, or make a real gap far too wide: in one of our tests three times the measured one.", "The remaining notes are on the crystal's structure and ground state.", "r²SCAN can choose the wrong magnetic order, or give one to a crystal that really has none."], "caution": "The crystal's structure or ground state is in some doubt; see the notes after the results.", "structure": {"cell": {"a": 3.901, "c": 3.386}, "sites": [["Ce", "1a", 0, 0, 0], ["Cr", "1d", 0.5, 0.5, 0.5], ["N", "2e", 0, 0.5, 0.5], ["H", "1c", 0.5, 0.5, 0]], "relaxed_in": "r²SCAN", "starting_structure": "a calculated one from the Alexandria database"}, "values": {"band_gap_eV": 1.41, "gap_type": "direct", "least_direct_gap_eV": 1.41}, "ground_state": {"method": "r²SCAN", "program": "dft", "energy_above_hull_meV_per_atom": 14, "band_gap_eV": 0.18, "magnetic_order": "antiferromagnetic"}, "notes_on_the_results": {"notes": ["The remaining notes are on the crystal's structure and ground state.", "Calculated moments can open a gap as narrow as this crystal's in one that is really a metal, as r²SCAN's do in TaSe₂, though a real gap may also be wider."]}, "run_times": {"this_property": ["HSE06 single point with band energies (10 atoms, 75 k-points, bands at 6 k-points, spin-polarised): 97 s on 16 vCPUs (Intel Xeon)."]}}